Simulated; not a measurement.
{"formula": "Mg3BiN", "space_group": "Pm-3m", "property": "point defect", "of": {"defect": "N on Bi's site"}, "method": {"name": "r²SCAN supercell at one k-point, searched from several starting structures in PBEsol, corrected for its size, and set against HSE06's band edges", "program": "VASP 6.6.1, with our DFT code for the band edges and the permittivity, and pydefect 0.10.1 for the correction"}, "notes": ["N₂ is taken as no richer than at 1000 K and 1 bar, and all else is at 0 K.", "The remaining notes are on the crystal's structure and ground state.", "Without spin–orbit coupling, the gap in r²SCAN of a compound of Pb, Bi or Po can be far wider than the real one, as it is in PbTe and Bi₂Te₃.", "With spin–orbit coupling a gap in r²SCAN is usually too narrow, so it needn't be nearer the real one than the gap without."], "caution": "Some of these results are doubtful; see the notes after them.", "structure": {"cell": {"a": 4.396}, "sites": [["Mg", "3c", 0, 0.5, 0.5], ["Bi", "1a", 0, 0, 0], ["N", "1b", 0.5, 0.5, 0.5]], "relaxed_in": "r²SCAN", "starting_structure": "a calculated one from the Open Quantum Materials Database"}, "values": {"host_band_gap_eV": 1.26, "stable_charges": [2, 0], "transition_levels": [{"charges": "+2/0", "above_valence_band_eV": 0.24, "below_conduction_band_eV": 1.02}], "formation_energy_with_fermi_level_at_valence_band_top_eV": {"+2": 2.32, "+1": 2.69, "0": 2.79, "-1": 4.4, "-2": 6.28}, "formation_energy_with_fermi_level_in_mid_gap_eV": 2.79, "growth_for_these_energies": {"favours_the_defect": "most", "chemical_potentials_from_elements_at_0_K_eV": {"N": -1.43, "Bi": 0.0}, "in_equilibrium_with": ["solid Mg₃N₂ from the Materials Project"]}, "opposite_growth": {"chemical_potentials_from_elements_at_0_K_eV": {"N": -2.37, "Bi": -0.81}, "in_equilibrium_with": ["solid Mg₃Bi₂ from the Materials Project"], "adds_to_formation_energy_eV": 0.12}, "capture_of_a_carrier": {"charge_before": 2, "captures": "electron", "zero_phonon_line_eV": 0.89, "relaxation_energy_eV": 0.26, "mean_phonon_energy_meV": 37, "huang_rhys_factor": 7.0, "classical_barrier_to_nonradiative_capture_eV": 0.38, "emission_peak_if_radiative_eV": 0.63, "emission_width_at_300_K_eV": 0.3}}, "ground_state": {"method": "r²SCAN", "program": "our DFT code", "energy_above_hull_meV_per_atom": 0, "magnetic_order": "none"}, "notes_on_the_results": {"notes": ["Charges from +2 to −2 were calculated, in a supercell of 50 atoms whose images lie 9.8 Å apart. There, at one mean-value k-point, away from Γ, VASP relaxed 22 defect structures with PBEsol, and then, with r²SCAN, the best at each charge that the defect held. A relaxation stops, often at its first step in the second functional, once it is predicted to gain under 4 meV more in the first or 8 meV in the second, and that gain is counted. One that runs out of steps may have up to 50 meV left. The size correction (after Kumagai and Oba) uses a static permittivity of 27.", "Aligned by the mean electrostatic potential, HSE06's valence-band top lies 0.27 eV below r²SCAN's, and its conduction-band bottom 0.08 eV below r²SCAN's, whose gap is 1.07 eV with the supercell's settings. These values leave out spin–orbit coupling, which narrows the ground state's gap by 0.41 eV. Unless it is said below, a deep level stays put while those edges move, so its depth changes by that edge's shift.", "The level (+2/0) takes more than one electron at once (negative U), and there the charge +1 lies 0.13 eV higher. No negative state was found to be stable in the gap (though the crossing (0/−1) lies only 0.34 eV inside the conduction band).", "At a charge of 0, it has 4 Mg at 2.13 Å, where Bi had 12 Mg at 3.11 Å (of which 8 Mg are now 3.32 to 4.06 Å away), and lies 1.1 Å off the site. At a charge of +2, it has 4 Mg at 2.07 Å and 1 Bi at 2.35 Å, where Bi had 12 Mg at 3.11 Å (of which 8 Mg are now 3.84 to 4.91 Å away), and lies 2.1 Å off the site.", "At a charge of +2 the defect can capture an electron from the conduction-band bottom, which frees 0.89 eV. The atoms then move, by 1.7 amu^½ Å in mass-weighted distance, and give 0.26 eV to phonons, so the emission peaks at 0.63 eV. Of that relaxation, 0.12 eV is the correction for the cell's size, mostly for the ions' polarisation beyond it. The motion and its forces are only those within the cell. By the forces that set off that motion, the phonons' mean energy is 37 meV, and so the Huang–Rhys factor is 7.0. That makes the band 0.23 eV wide at half its height in the cold, and 0.30 eV at 300 K. The two states' parabolas cross 0.38 eV up, which is the classical barrier to capture without light. Any error in HSE06's gap passes into these energies. This capture is at the level (+2/+1), 0.37 eV above the valence-band top and 0.89 eV below the conduction-band bottom. That isn't among the levels above, since the state at a charge of +1 misses being stable by 0.13 eV where it comes nearest. In that state, with one unpaired electron and 38% of the atoms' spin on three Bi, it has 4 Mg at 2.06 Å and 1 Bi at 2.41 Å, where Bi had 12 Mg at 3.11 Å (of which 8 Mg are now 3.79 to 4.85 Å away), and lies 2.1 Å off the site. Stiff modes rule the phonons' mean energy, so the Huang–Rhys factor is a lower bound. In our tests in GaN, this method's emission peaks were 0.15 to 0.9 eV too low.", "That near the valence-band top, and at so high a charge, (+2/0) may not lie in the gap at all, given the error of the correction for the cell's size.", "The level (+2/0) lies inside r²SCAN's own valence band, and would leave the gap if it moved with that edge to HSE06's. At a charge of +2 it has moved so far that it is really an interstitial beside a vacancy. An electron that might trap itself beside it wasn't sought. Only the nearest neighbours are listed, so longer bonds may be left out."], "on_the_method": {"known_error": "This sort of defect wasn't checked systematically, but donors' levels deeper than 0.1 eV were 0.4 eV from measured ones on average, and anion vacancies' 0.6 eV; formation energies were 0.5 eV off for Schottky and Frenkel pairs, nearly all in halides, and a like calculation of neutral oxygen vacancies was 0.8 eV off."}}, "run_times": {"this_property": ["Our DFT code, r²SCAN single point (5 atoms, 108 k-points): 5 s on 4 vCPUs (AMD EPYC).", "Our DFT code, HSE06 single point with band energies (5 atoms, 256 k-points, bands at 3 k-points): 24 s on 16 vCPUs (Intel Xeon).", "Our DFT code, r²SCAN single point with band energies (5 atoms, 256 k-points, bands at 4 k-points): 8 s on 4 vCPUs (Intel Xeon).", "Our DFT code, r²SCAN DFPT Γ-point phonons, permittivity and Born charges with their ground state (5 atoms, 256 k-points, 2,048-point k-mesh for the density and further k-points of its own for the field's response): 2.0 min on 4 vCPUs (Intel Xeon).", "pydefect, finite-size charge corrections, 24 runs: 2 s each on 4 vCPUs (Intel Xeon), summing to 48 s.", "Its runs, timed or not, include those on the perfect crystal, and any on an element, but not those behind its hull of competing phases."]}}